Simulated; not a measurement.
{"formula": "SrHf(AsO4)2", "space_group": "P-3", "property": "relaxed structure and formation energy", "method": {"name": "r²SCAN", "program": "dft", "known_error": "On oxides and halides in our tests, it missed measured formation enthalpies by 0.07 eV per atom and volumes by 1% on average. Its competing phases and elements may have used any of our builds. Put on one zero, their energies agreed within 0.13 meV per atom in nine of ten, but about one magnetic run in fifty ended in another state."}, "notes": ["The values with spin–orbit coupling rest on a further run, with no atom moved. All the others leave it out.", "The hull is built from a list of measured and predicted phases of these elements, in the same method. Most of those were relaxed by a learned potential and then loosely by DFT, which in a few left the potential's cell as it was.", "In our tests the cohesive energies of 22 transition metals missed by 0.4 eV per atom on average, and a compound carries its elements' errors in proportion.", "A label such as O1 counts that element's sites, in the structure's order.", "The formation energy is relative to fcc Sr (ferromagnetic in r²SCAN, unlike the real metal; the moments lower that metal by about 8 meV per Sr atom), hcp Hf, black As (not its usual form) and O₂ molecules.", "Our list of phases has no other structure of this formula, so none was compared.", "The gap in r²SCAN is typically 20 to 30% too narrow, by our tests."], "structure": {"cell": {"a": 5.425, "c": 7.068}, "sites": [["Sr", "1a", 0, 0, 0], ["Hf", "1b", 0, 0, 0.5], ["As", "2d", "1/3", "2/3", 0.2293], ["O", "2d", "1/3", "2/3", 0.9962], ["O", "6g", 0.1313, 0.3327, 0.314]], "relaxed_in": "r²SCAN", "before_relaxation": {"source": "a calculated one from the Alexandria database", "space_group": "P-3", "cell": {"a": 5.511, "c": 7.159}, "sites": [["Sr", "1a", 0, 0, 0], ["Hf", "1b", 0, 0, 0.5], ["As", "2d", "1/3", "2/3", 0.2319], ["O", "2d", "1/3", "2/3", 0.9976], ["O", "6g", 0.1391, 0.33, 0.3159]]}}, "values": {"formation_energy_eV_per_atom": -2.361, "energy_above_hull_meV_per_atom": 40, "cohesive_energy_eV_per_atom": 5.41, "band_gap_eV": 4.64, "gap_is_direct": false, "least_direct_gap_eV": 4.76, "density_g_per_cm3": 5.01, "volume_Å3_per_atom": 15.01, "magnetic_order": "none", "formation_energy_with_spin_orbit_eV_per_atom": -2.359, "band_gap_with_spin_orbit_eV": 4.63, "least_direct_gap_with_spin_orbit_eV": 4.73, "dimensions_of_bonding": 3, "is_polar": false, "nearest_neighbours_Å": {"As–O": 1.65, "Hf–O": 2.05, "Sr–O": 2.72}, "neighbours": {"Sr": "12 O (6 at 2.72 and 6 at 3.13 Å)", "Hf": "6 O at 2.05 Å [HfO₆ octahedron, angles 83 to 97°]", "As": "4 O (1 at 1.65 and 3 at 1.69 Å) [AsO₄ tetrahedron]", "O1": "1 As at 1.65 Å and 3 Sr at 3.13 Å", "O2": "1 As at 1.69 Å, 1 Hf at 2.05 Å (As–O–Hf 158°) and 1 Sr at 2.72 Å"}, "shortest_distances_of_other_pairs_Å": {"Sr–Hf": 3.53}, "lowest_mixture_of_other_formulas": [{"formula": "SrHf4(AsO4)6", "space_group": "R-3", "share_of_atoms": 0.729, "formation_energy_eV_per_atom": -2.357, "structure_is_by_analogy": true}, {"formula": "Sr3(AsO4)2", "space_group": "R-3m", "share_of_atoms": 0.271, "formation_energy_eV_per_atom": -2.519, "structure_is_from": "the Materials Project"}], "energy_above_that_mixture_meV_per_atom": 40}, "notes_on_the_results": {"notes": ["DFT reaches this structure both by itself and after a learned potential has taken the relaxation's first steps. No distortion of lower symmetry was looked for, except any that an order of spins or orbitals brings, so the crystal may be unstable against one.", "Through its 12 O, Sr shares faces with 2 Hf, and edges with 6 Sr and 6 As. Through its 6 O, Hf shares faces with 2 Sr, and corners with 6 As. Through its 4 O, As shares edges with 3 Sr, and corners with 3 Hf.", "No moments survive from a start with parallel spins.", "The band gap is indirect, from a point near k = (0.33, 0.33, 0.05) to Γ. The least direct gap lies at Γ. Here k is in the reciprocal axes of the conventional cell."]}, "run_times": {"relaxation_and_ground_state": ["The learned potential PET-MAD, first guess at the structure, which DFT may not use (12 atoms): 17 s on 4 vCPUs (AMD EPYC).", "r²SCAN single point, 4 runs (12 atoms): from 5 s (36 k-points) to 14 s (294 k-points) on 4 vCPUs (AMD EPYC), summing to 44 s.", "r²SCAN relaxation, 2 runs (12 atoms): 13 s (36 k-points, 6 steps) and 20 s (72 k-points, 7 steps) on 4 vCPUs (AMD EPYC).", "r²SCAN single point with band energies, 2 runs (12 atoms, 72 k-points): 10 s (bands at 14 k-points) and 15 s (bands at 53 k-points) on 4 vCPUs (AMD EPYC).", "r²SCAN+SOC single point with band energies (12 atoms, 36 k-points, bands at 10 k-points): 7 s on 16 vCPUs (AMD EPYC).", "Together these used 9.8 vCPU-minutes."]}}